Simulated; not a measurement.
{"formula": "TiTaB", "space_group": "Cmcm", "property": "electric field gradients and quadrupole couplings", "method": {"name": "r²SCAN", "program": "dft", "known_error": "In our tests on 74 crystals, none a known magnet or with a U, 83 quadrupole couplings lay typically 10% from the measured ones, but small ones can be far off, and in four salts with nearly degenerate d orbitals Fe's Mössbauer splittings were mostly 1.6 to 3 times too large."}, "notes": ["The gradients are for atoms at rest. Vzz is the tensor's principal value of largest size. A coupling is the size of eQVzz/h, for the isotope's tabulated quadrupole moment Q (Stone, IAEA, INDC(NDS)-0833, 2021).", "Spin–orbit coupling is left out, which can move the gradients at and beside Ta. In our tests it moved some heavy elements' by next to nothing, and Bi's in Bi₂Se₃ by over half.", "The gradients are those of the magnetic state, whose order, uneven filling of the orbitals or slight distortion can give a site a gradient or an asymmetry that the structure's symmetry forbids. Where it makes a site's atoms differ, the largest is given. An NQR line leaves out the hyperfine field of that order, which would split it.", "The remaining notes are on the crystal's structure and ground state.", "r²SCAN can give a metal moments that are too large, or that the real one lacks, and can choose the wrong order."], "caution": "Some of these results are doubtful; see the notes after them.", "values": {"sites": {"Ti": {"Vzz_1e21_V_per_m2": -0.73, "asymmetry": 0.21, "isotope": "49Ti", "quadrupole_coupling_size_MHz": 4.36, "highest_NQR_line_MHz": 0.93}, "Ta": {"Vzz_1e21_V_per_m2": -6.94, "asymmetry": 0.84, "isotope": "181Ta", "quadrupole_coupling_size_MHz": 532, "highest_NQR_line_MHz": 105}, "B": {"Vzz_1e21_V_per_m2": -0.28, "asymmetry": 0.83, "Vzz_axis": "along a", "isotope": "11B", "quadrupole_coupling_size_MHz": 0.277, "highest_NQR_line_MHz": 0.154}}}, "structure": {"cell": {"a": 3.272, "b": 15.566, "c": 3.133}, "sites": [["Ti", "4c", 0, 0.1963, 0.25], ["Ta", "4c", 0, 0.4168, 0.25], ["B", "4c", 0, 0.0324, 0.25]], "relaxed_in": "r²SCAN", "starting_structure": "a calculated one from the Alexandria database"}, "ground_state": {"method": "r²SCAN", "program": "dft", "energy_above_hull_meV_per_atom": 67, "magnetic_order": "ferromagnetic", "kind_of_order_is_decided_in_this_method": false}, "notes_on_the_results": {"notes": ["By Löwdin's projections, B's p orbital along the axis of Vzz holds 0.96 electrons, and the two across it 0.88 each on average. These counts move charge from anions to cations, so they compare only between sites with like neighbours, and to about 0.03 electron. In our tests an imbalance of under 0.2 electron followed the gradient poorly.", "At Ti and Ta, a coarser mesh of k-points may change the gradient by up to a quarter, or by 0.04 × 10²¹ V/m² where it is small.", "Where the asymmetry is near 1, Vzz's sign and axis say little.", "The remaining notes are on the crystal's structure and ground state.", "The magnetic order is undecided, since the lowest states are too close to rank with confidence."]}, "run_times": {"this_property": ["r²SCAN single point with electric field gradients, 2 runs (6 atoms, spin-polarised): 33 s (2,240 k-points) and 82 s (5,120 k-points) on 16 vCPUs (Intel Xeon).", "r²SCAN single point (6 atoms, 1,152 k-points, spin-polarised): 1.8 min on 4 vCPUs (Intel Xeon).", "Together these used 38 vCPU-minutes."]}}